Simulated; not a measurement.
{"material": "amorphous SiO₂/largely crystalline HfO₂ with an oxide layer of 75% Li and 25% Al", "family": "dipole layers between amorphous silica and largely crystalline hafnia", "design": {"dopant": "Al", "codopant": "Li", "share": 75}, "added_cations_1e14_per_cm2": {"Al": 1.81, "Li": 5.44}, "method": "Learned potentials made this structure. NEP89 quenched the two films, and PET-MAD relaxed them, and then, with every mass set to 25 u, melted the middle of the stack at 5000 K, held it at 3200 K for 4.5 ps, cooled it to 1400 K in 9 ps and then to 100 K, and relaxed it. r²SCAN at 500 eV (PAW, Γ point, dipole correction) then relaxed it for up to 12 steps, towards 0.12 eV/Å. Atoms tagged 0 stayed where the potentials put them, and those tagged 2 moved as one body. The undoped stacks' and crystalline oxides' values were calculated beforehand in the DFT code, with the same PAW files. A threshold shift is the vacuum step of a blank, which is the same stack with a layer of HfO₂, less this stack's.", "check_against_measurements": "This method missed its check: for six elements, differences between mean shifts were 0.32 V off, where 0.25 was allowed and predicting no change gives 0.44. That supports a large change's direction, and not its size. The other quantities are unchecked. Measured with Al alone, in other stacks: +40 mV for each 10¹⁴/cm² (Suarez-Segovia et al., IEEE Electron Device Letters), and +0.12 V for 0.56 nm of its oxide (Zheng et al., IEEE Transactions on Electron Devices, 2022). No measured shift was compared for Li.", "limits": "There is no silicon channel, gate metal or fixed charge, and the layer was put at the interface by hand. The potentials have no explicit long-range electrostatics. PET-MAD's energies favour large dipoles more than r²SCAN's do, so it probably exaggerates differences between layers. The slab's free faces can set its gap. The melt's height is fixed by an assumed volume for each oxide, which the added thickness mostly repeats.", "note": "This is one small glass. Its step scatters from glass to glass by 0.6 to 1.2 V, depending on the layer, so only the mean of many is a prediction. A state's shares are as the DFT code divides it among the atoms, and another division would give other shares.", "zero_of_the_shifts": "The blank only adds HfO₂ to HfO₂, which should shift nothing, yet its vacuum step lies 0.26 ± 0.05 V from that of the stack with no layer, for an unknown cause. So the zero of these shifts is unsure by about that much, and those from the blank were mostly more negative than the measured ones.", "threshold_shift_of_all_cells_V": {"mean": -0.633, "standard_error": 0.081, "cells": 126, "mean_from_the_stack_with_no_layer": -0.372}, "r2SCAN": {"vacuum_step_hafnia_less_silica_eV": -2.237, "slab_gap_eV": 2.965, "highest_filled_state_shares": {"Si": 0.05, "O": 0.94, "Hf": 0.0, "Al": 0.0, "Li": 0.01}, "lowest_empty_state_shares": {"Si": 0.0, "O": 0.4, "Hf": 0.6, "Al": 0.0, "Li": 0.0}, "threshold_shift_V": 0.694, "largest_force_left_eV_per_angstrom": 0.049, "dopants": {"Al": {"effective_coordination_number": 3.91, "oxygen_bond_angstrom": 1.782, "share_of_its_oxygens_on_Si": 0.57, "share_of_its_oxygens_on_Hf": 0.29}, "Li": {"effective_coordination_number": 3.31, "oxygen_bond_angstrom": 1.994, "share_of_its_oxygens_on_Si": 0.55, "share_of_its_oxygens_on_Hf": 0.5}}, "Si_O_Si_bridges": 43, "oxygens_on_one_Si": 10, "O_O_bonds": 0}, "structure_from_the_learned_potentials": {"cell_angstrom": [10.5, 10.5, 28.0], "elements": "Si O Si Si Si O O O O Si O O Si O O O O O Si O O Si O O Si Si O Si O Si O O O O Si O O Si O Si O O O Si Si O Si Si Si O Si O O O Si O O O O O O O O Si O O O O O Si O O Hf O Hf O O O O O O Hf O O O Hf Hf O Hf O O Hf Hf Hf O O Hf O Hf O O Hf Hf Hf O Hf O O O Hf O O Hf Hf Hf O O O O O O Hf O O Hf O O O O O O O O O O Hf O O Hf Hf O O O O O O O Al Al O Li Li Li Li Li Li O O", "tags": "00001001110001000001110011011001110110111000011011000011100110111100100022121212221221212222211121112112212222112212212112211122222111111211111111111111111111", "positions_angstrom": [[8.664, 9.329, 6.425], [10.185, 8.838, 6.364], [7.684, 6.596, 6.278], [7.259, 2.282, 8.704], [9.011, 6.436, 10.526], [2.057, 10.131, 6.346], [5.978, 1.662, 7.91], [0.432, 3.449, 12.397], [5.601, 7.853, 12.502], [1.789, 1.789, 9.102], [9.453, 3.037, 5.431], [3.985, 9.291, 7.821], [4.941, 5.082, 6.451], [0.338, 1.059, 8.869], [10.035, 4.465, 7.68], [1.264, 8.725, 8.41], [8.048, 9.364, 7.945], [1.68, 3.224, 8.477], [7.469, 8.053, 8.744], [3.962, 10.013, 12.972], [3.619, 7.204, 9.352], [2.682, 10.483, 13.853], [6.226, 5.941, 5.935], [8.746, 0.332, 5.815], [4.294, 5.654, 9.493], [5.57, 6.209, 12.174], [8.416, 2.32, 7.588], [9.649, 0.681, 9.918], [2.044, 1.936, 10.702], [5.539, 1.998, 6.364], [4.389, 0.881, 6.094], [1.755, 5.721, 12.566], [10.145, 7.071, 9.536], [8.126, 1.106, 9.64], [3.386, 0.126, 7.135], [1.462, 8.229, 11.058], [0.6, 4.803, 10.18], [2.026, 5.938, 6.299], [9.832, 9.576, 10.172], [5.186, 9.402, 12.064], [6.692, 3.256, 9.81], [6.88, 1.986, 5.442], [7.811, 8.13, 5.677], [4.512, 8.522, 9.122], [0.859, 4.606, 8.594], [10.07, 1.342, 11.35], [0.971, 1.908, 11.896], [1.22, 8.806, 6.788], [0.52, 4.979, 11.768], [3.195, 4.854, 10.251], [9.922, 4.499, 6.051], [8.8, 5.603, 5.656], [1.813, 5.718, 7.899], [5.887, 7.891, 8.604], [2.882, 5.177, 13.662], [8.389, 5.014, 10.319], [6.471, 10.365, 12.295], [4.932, 5.23, 8.055], [3.539, 5.602, 5.833], [4.301, 5.754, 13.143], [0.014, 2.092, 14.909], [0.9, 5.006, 5.535], [4.729, 9.376, 10.494], [0.504, 8.442, 9.817], [7.902, 7.729, 10.349], [9.855, 6.143, 11.988], [4.967, 3.49, 6.14], [1.839, 7.519, 6.045], [0.67, 3.975, 16.654], [8.409, 1.913, 6.017], [7.998, 6.759, 7.892], [3.024, 1.074, 8.379], [6.219, 5.288, 21.043], [7.331, 3.539, 20.753], [1.955, 2.658, 15.439], [10.052, 0.036, 20.555], [0.264, 10.031, 16.478], [7.662, 1.79, 22.567], [8.317, 3.226, 17.394], [4.853, 1.786, 22.519], [10.051, 3.532, 20.551], [3.555, 0.036, 22.142], [6.01, 6.57, 16.715], [2.083, 0.035, 20.75], [7.332, 0.041, 20.753], [1.886, 8.75, 16.487], [0.967, 1.786, 21.032], [6.069, 5.242, 18.943], [0.969, 8.786, 21.034], [2.411, 8.787, 22.564], [2.41, 1.788, 22.558], [8.807, 3.536, 22.14], [0.969, 5.285, 21.033], [10.072, 3.651, 18.29], [8.865, 10.406, 13.444], [7.527, 1.511, 14.901], [6.22, 8.79, 21.041], [5.745, 0.124, 16.887], [10.012, 7.166, 18.471], [3.128, 3.641, 16.751], [4.803, 0.039, 20.559], [4.831, 6.954, 18.375], [2.132, 5.455, 17.134], [8.806, 0.038, 22.142], [7.664, 5.287, 22.569], [9.423, 0.54, 15.219], [10.105, 1.787, 22.511], [4.853, 5.287, 22.517], [2.081, 7.036, 20.751], [6.217, 1.789, 21.042], [5.79, 3.5, 16.804], [3.54, 5.297, 18.618], [3.556, 7.035, 22.143], [3.553, 3.536, 22.142], [9.994, 10.356, 18.407], [10.05, 7.035, 20.551], [4.853, 8.786, 22.514], [1.602, 0.896, 12.997], [2.41, 5.286, 22.563], [0.721, 7.076, 16.836], [6.012, 1.848, 18.862], [8.809, 7.036, 22.142], [7.663, 8.792, 22.568], [0.234, 1.782, 18.746], [4.409, 3.398, 18.427], [3.006, 9.793, 17.625], [4.802, 7.036, 20.558], [10.105, 5.284, 22.508], [4.802, 3.536, 20.559], [2.082, 3.538, 20.746], [10.105, 8.781, 22.51], [8.747, 8.676, 18.33], [0.792, 8.817, 18.9], [5.652, 8.758, 18.882], [8.836, 5.593, 18.059], [4.525, 0.151, 18.465], [0.798, 5.317, 18.884], [7.331, 7.04, 20.758], [6.882, 1.735, 16.852], [7.094, 4.989, 17.319], [2.931, 0.933, 15.15], [8.519, 0.527, 17.139], [2.683, 3.588, 13.871], [3.357, 7.285, 17.045], [3.394, 1.79, 18.682], [5.489, 5.995, 10.576], [2.035, 9.081, 14.446], [7.314, 3.998, 11.298], [7.491, 1.084, 13.101], [6.789, 5.239, 12.541], [4.458, 6.679, 15.416], [1.358, 7.859, 12.824], [8.239, 9.296, 11.799], [7.068, 9.246, 17.645], [2.369, 6.582, 10.618], [9.29, 3.111, 13.527], [7.774, 2.664, 12.411], [2.637, 5.871, 15.097]]}, "structure_after_r2SCAN": {"cell_angstrom": [10.5, 10.5, 28.0], "elements": "Si O Si Si Si O O O O Si O O Si O O O O O Si O O Si O O Si Si O Si O Si O O O O Si O O Si O Si O O O Si Si O Si Si Si O Si O O O Si O O O O O O O O Si O O O O O Si O O Hf O Hf O O O O O O Hf O O O Hf Hf O Hf O O Hf Hf Hf O O Hf O Hf O O Hf Hf Hf O Hf O O O Hf O O Hf Hf Hf O O O O O O Hf O O Hf O O O O O O O O O O Hf O O Hf Hf O O O O O O O Al Al O Li Li Li Li Li Li O O", "tags": "00001001110001000001110011011001110110111000011011000011100110111100100022121212221221212222211121112112212222112212212112211122222111111211111111111111111111", "positions_angstrom": [[8.664, 9.329, 6.425], [10.185, 8.838, 6.364], [7.684, 6.596, 6.278], [7.259, 2.282, 8.704], [9.004, 6.488, 10.512], [2.057, 10.131, 6.346], [5.978, 1.662, 7.91], [0.401, 3.515, 12.356], [5.551, 7.919, 12.424], [1.783, 1.785, 9.08], [9.453, 3.037, 5.431], [3.985, 9.291, 7.821], [4.941, 5.082, 6.451], [0.33, 1.063, 8.828], [10.035, 4.465, 7.68], [1.264, 8.725, 8.41], [8.048, 9.364, 7.945], [1.68, 3.224, 8.477], [7.469, 8.053, 8.744], [3.928, 10.083, 12.925], [3.648, 7.19, 9.386], [2.629, 10.524, 13.782], [6.226, 5.941, 5.935], [8.746, 0.332, 5.815], [4.303, 5.632, 9.492], [5.606, 6.276, 12.133], [8.416, 2.32, 7.588], [9.644, 0.712, 9.883], [2.039, 1.95, 10.678], [5.539, 1.998, 6.364], [4.389, 0.881, 6.094], [1.768, 5.765, 12.419], [10.134, 7.125, 9.535], [8.102, 1.11, 9.644], [3.386, 0.126, 7.135], [1.468, 8.267, 11.043], [0.575, 4.848, 10.151], [2.026, 5.938, 6.299], [9.828, 9.617, 10.172], [5.125, 9.466, 11.993], [6.678, 3.323, 9.732], [6.88, 1.986, 5.442], [7.811, 8.13, 5.677], [4.512, 8.522, 9.122], [0.859, 4.606, 8.594], [10.053, 1.436, 11.281], [0.945, 1.985, 11.843], [1.22, 8.806, 6.788], [0.487, 5.032, 11.723], [3.204, 4.838, 10.253], [9.922, 4.499, 6.051], [8.8, 5.603, 5.656], [1.813, 5.718, 7.899], [5.887, 7.891, 8.604], [2.895, 5.165, 13.464], [8.391, 5.076, 10.247], [6.398, 10.433, 12.133], [4.932, 5.23, 8.055], [3.539, 5.602, 5.833], [4.334, 5.789, 13.075], [-0.157, 2.173, 14.674], [0.9, 5.006, 5.535], [4.643, 9.434, 10.447], [0.501, 8.486, 9.815], [7.889, 7.764, 10.352], [9.825, 6.178, 11.976], [4.967, 3.49, 6.14], [1.839, 7.519, 6.045], [0.504, 4.068, 16.309], [8.409, 1.913, 6.017], [7.998, 6.759, 7.892], [3.024, 1.074, 8.379], [6.047, 5.377, 20.684], [7.159, 3.627, 20.393], [1.813, 2.691, 15.166], [9.88, 0.125, 20.196], [0.106, 10.141, 16.19], [7.49, 1.878, 22.207], [8.149, 3.332, 16.976], [4.681, 1.875, 22.159], [9.879, 3.62, 20.191], [3.383, 0.124, 21.782], [5.824, 6.684, 16.348], [1.911, 0.124, 20.39], [7.16, 0.13, 20.394], [1.699, 8.826, 16.34], [0.795, 1.874, 20.672], [5.932, 5.328, 18.565], [0.797, 8.875, 20.675], [2.239, 8.876, 22.205], [2.238, 1.877, 22.198], [8.635, 3.625, 21.78], [0.797, 5.373, 20.674], [9.882, 3.746, 17.91], [8.778, 10.472, 13.188], [7.388, 1.576, 14.607], [6.048, 8.879, 20.682], [5.576, 0.215, 16.512], [9.8, 7.229, 18.114], [2.924, 3.689, 16.489], [4.631, 0.128, 20.199], [4.683, 7.048, 18.024], [1.972, 5.528, 16.834], [8.634, 0.127, 21.782], [7.492, 5.376, 22.209], [9.267, 0.618, 14.958], [9.933, 1.876, 22.152], [4.681, 5.376, 22.158], [1.909, 7.125, 20.391], [6.045, 1.878, 20.683], [5.6, 3.595, 16.445], [3.395, 5.388, 18.298], [3.384, 7.124, 21.783], [3.381, 3.625, 21.782], [9.798, 10.447, 18.077], [9.878, 7.124, 20.192], [4.681, 8.874, 22.155], [1.551, 0.982, 12.97], [2.238, 5.374, 22.204], [0.53, 7.134, 16.503], [5.88, 1.946, 18.517], [8.637, 7.125, 21.783], [7.491, 8.881, 22.209], [0.046, 1.88, 18.389], [4.257, 3.49, 18.084], [2.847, 9.806, 17.502], [4.63, 7.125, 20.199], [9.933, 5.373, 22.148], [4.63, 3.625, 20.2], [1.91, 3.626, 20.387], [9.933, 8.87, 22.151], [8.565, 8.753, 17.971], [0.61, 8.878, 18.529], [5.533, 8.842, 18.535], [8.637, 5.66, 17.71], [4.395, 0.241, 18.12], [0.61, 5.4, 18.546], [7.159, 7.128, 20.399], [6.705, 1.835, 16.503], [6.908, 5.086, 16.896], [2.838, 0.965, 15.095], [8.323, 0.625, 16.867], [2.719, 3.575, 13.648], [3.173, 7.373, 16.753], [3.265, 1.87, 18.364], [5.538, 5.928, 10.555], [1.967, 9.115, 14.306], [7.266, 4.125, 11.192], [7.422, 1.172, 12.835], [6.866, 5.371, 12.534], [4.289, 6.837, 15.08], [1.377, 7.871, 12.8], [8.234, 9.349, 11.666], [6.902, 9.342, 17.243], [2.323, 6.582, 10.538], [9.196, 3.216, 13.374], [7.73, 2.775, 12.247], [2.546, 5.874, 14.862]]}, "run_times": ["melt and quench of 2 cells with the learned potential PET-MAD, 64 runs (158 atoms): 1,994 to 8,509 s each on 4 vCPUs (AMD EPYC, Intel Xeon).", "r²SCAN relaxation, 126 runs (158 atoms): 89 to 1,089 s each on 16 vCPUs (AMD EPYC, Intel Xeon).", "HSE06 single point, 4 runs (158 atoms): 384 to 628 s each on 16 vCPUs (AMD EPYC, Intel Xeon)."]}